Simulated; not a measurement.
{"material": "amorphous Be₂P₂O₇ on 4H-SiC", "family": "amorphous insulators on GaN and silicon carbide", "design": {"channel": "4H-SiC", "host": "P", "guest": "Be", "share": 0.5, "nitrogen": 0}, "what": "one periodic stack of amorphous Be₂P₂O₇ and 4H-SiC(0001), with two interfaces", "formula": "Be20C120H24O82P20Si120", "method": "Quenched from the melt with the learned potential PET-MAD, and partly relaxed in r²SCAN with the channel's inner planes held. The barriers use this stack's line-up, HSE06 edges for the channel, and dielectric-dependent PBE0 edges for the vibrating glass. The channel is two mirrored halves, whose backs are capped with hydrogen and face each other across a gap.", "check_against_measurements": {"summary": "Barriers for holes were compared with 18 photoemission values from three groups, mostly of simple oxides on GaN. A change of insulator within one group's values was 0.63 eV off, against 1.03 eV for predicting no change, but among the metal oxides alone it was hardly better than predicting no change. Barriers for electrons failed the same check (1.6 eV off, no better than no change), and oxynitrides, the interface's own dipole and the other properties are unchecked.", "properties": {"barrier for holes": {"bar": "missed, with an error in a change of 0.63 eV, where 0.5 was allowed and predicting no change gives 1.03", "least_change_taken_as_resolved": "0.65 eV"}}, "failed": {"barrier for electrons": "an error in a change of 1.63 eV, against a bar of 0.50 and 1.60 for predicting no change"}}, "known_limit": "Against 12 measured cases on GaN and SiC, ten of this method's conduction edges were within about 0.8 eV, as often high as low. MgO's was about 3 eV too low, and that of an oxide of Al and Ti 1.5 eV too high. So a change in the barrier for electrons between insulators was no better than predicting none.", "caveats": ["By our own rule, a cell is partly crystallised if its cations' strongest Bragg peak is over half a perfect crystal's. Glassy ones have 0.15 to 0.4 of it, and some lie between.", "The hybrid's gaps of these glasses can miss those of real films by about 2 eV either way. Silica's is 9.9 eV against a measured 8.9 (Afanas'ev and Stesmans, 2000), and MgO's barriers on GaN are 2.3 eV for holes and 0.1 for electrons, against a measured 1.2 and 2.8 (Supardan and colleagues, 2019)."], "quench_ps": 14.1, "partly_crystallised": false, "strongest_bragg_peak_of_the_cations": 0.284, "barriers_ev": {"electrons": 3.796, "holes": 2.694}, "r2scan_gap_at_one_k_point_ev": 3.014, "largest_force_left_ev_angstrom": 0.132, "structure_from_learned_potential": {"lattice_angstrom": [[9.228, 5.328, 0.0], [-9.228, 5.328, 0.0], [0.0, 0.0, 45.357]], "sites_fractional": [["Si", 0.0002, 0.5043, 0.6053], ["Si", 0.1667, 0.8319, 0.6043], ["Si", 0.9982, 0.0023, 0.6016], ["Si", 0.1645, 0.3341, 0.6026], ["Si", 0.3312, 0.6732, 0.6055], ["Si", 0.3257, 0.1647, 0.6024], ["Si", 0.4999, 0.5029, 0.6024], ["Si", 0.6642, 0.833, 0.6033], ["Si", 0.4998, 0.0023, 0.6052], ["Si", 0.6611, 0.339, 0.605], ["Si", 0.8386, 0.6713, 0.6044], ["Si", 0.8298, 0.1701, 0.6064], ["C", 0.1654, 0.6679, 0.5894], ["C", 0.3322, 0.0009, 0.591], ["C", 0.164, 0.1685, 0.5883], ["C", 0.3321, 0.5038, 0.5915], ["C", 0.5003, 0.8368, 0.5902], ["C", 0.4939, 0.3325, 0.5901], ["C", 0.669, 0.6684, 0.5902], ["C", 0.8308, 0.0023, 0.5908], ["C", 0.6639, 0.1715, 0.5919], ["C", 0.8303, 0.5008, 0.5907], ["C", 0.0024, 0.8373, 0.5901], ["C", 0.9982, 0.335, 0.5914], ["Si", 0.1664, 0.6668, 0.5487], ["Si", 0.3331, 0.9996, 0.5488], ["Si", 0.1663, 0.1669, 0.5475], ["Si", 0.3328, 0.5011, 0.5489], ["Si", 0.4998, 0.8341, 0.5489], ["Si", 0.4991, 0.3328, 0.5483], ["Si", 0.6675, 0.667, 0.5485], ["Si", 0.8325, 0.0005, 0.5488], ["Si", 0.6663, 0.1677, 0.5495], ["Si", 0.8328, 0.4999, 0.5491], ["Si", 0.0006, 0.8335, 0.5484], ["Si", 0.9994, 0.3338, 0.5492], ["C", 0.1667, 0.5, 0.5349], ["C", 0.3333, 0.8333, 0.5349], ["C", 0.1667, 1.0, 0.5349], ["C", 0.3333, 0.3333, 0.5349], ["C", 0.5, 0.6667, 0.5349], ["C", 0.5, 0.1667, 0.5349], ["C", 0.6667, 0.5, 0.5349], ["C", 0.8333, 0.8333, 0.5349], ["C", 0.6667, 1.0, 0.5349], ["C", 0.8333, 0.3333, 0.5349], ["C", 0.0, 0.6667, 0.5349], ["C", 0.0, 0.1667, 0.5349], ["Si", 0.1667, 0.5, 0.4932], ["Si", 0.3333, 0.8333, 0.4932], ["Si", 0.1667, 1.0, 0.4932], ["Si", 0.3333, 0.3333, 0.4932], ["Si", 0.5, 0.6667, 0.4932], ["Si", 0.5, 0.1667, 0.4932], ["Si", 0.6667, 0.5, 0.4932], ["Si", 0.8333, 0.8333, 0.4932], ["Si", 0.6667, 1.0, 0.4932], ["Si", 0.8333, 0.3333, 0.4932], ["Si", 0.0, 0.6667, 0.4932], ["Si", 0.0, 0.1667, 0.4932], ["C", 0.1667, 0.6667, 0.4793], ["C", 0.3333, 0.0, 0.4793], ["C", 0.1667, 0.1667, 0.4793], ["C", 0.3333, 0.5, 0.4793], ["C", 0.5, 0.8333, 0.4793], ["C", 0.5, 0.3333, 0.4793], ["C", 0.6667, 0.6667, 0.4793], ["C", 0.8333, 0.0, 0.4793], ["C", 0.6667, 0.1667, 0.4793], ["C", 0.8333, 0.5, 0.4793], ["C", 0.0, 0.8333, 0.4793], ["C", 0.0, 0.3333, 0.4793], ["Si", 0.1667, 0.6667, 0.4376], ["Si", 0.3333, 0.0, 0.4376], ["Si", 0.1667, 0.1667, 0.4376], ["Si", 0.3333, 0.5, 0.4376], ["Si", 0.5, 0.8333, 0.4376], ["Si", 0.5, 0.3333, 0.4376], ["Si", 0.6667, 0.6667, 0.4376], ["Si", 0.8333, 0.0, 0.4376], ["Si", 0.6667, 0.1667, 0.4376], ["Si", 0.8333, 0.5, 0.4376], ["Si", 0.0, 0.8333, 0.4376], ["Si", 0.0, 0.3333, 0.4376], ["C", 1.0, 0.5, 0.4239], ["C", 0.1667, 0.8333, 0.4239], ["C", 0.0, 0.0, 0.4239], ["C", 0.1667, 0.3333, 0.4239], ["C", 0.3333, 0.6667, 0.4239], ["C", 0.3333, 0.1667, 0.4239], ["C", 0.5, 0.5, 0.4239], ["C", 0.6667, 0.8333, 0.4239], ["C", 0.5, 1.0, 0.4239], ["C", 0.6667, 0.3333, 0.4239], ["C", 0.8333, 0.6667, 0.4239], ["C", 0.8333, 0.1667, 0.4239], ["Si", 1.0, 0.5, 0.3821], ["Si", 0.1667, 0.8333, 0.3821], ["Si", 0.0, 0.0, 0.3821], ["Si", 0.1667, 0.3333, 0.3821], ["Si", 0.3333, 0.6667, 0.3821], ["Si", 0.3333, 0.1667, 0.3821], ["Si", 0.5, 0.5, 0.3821], ["Si", 0.6667, 0.8333, 0.3821], ["Si", 0.5, 1.0, 0.3821], ["Si", 0.6667, 0.3333, 0.3821], ["Si", 0.8333, 0.6667, 0.3821], ["Si", 0.8333, 0.1667, 0.3821], ["C", 0.1667, 0.6667, 0.3682], ["C", 0.3333, 0.0, 0.3682], ["C", 0.1667, 0.1667, 0.3682], ["C", 0.3333, 0.5, 0.3682], ["C", 0.5, 0.8333, 0.3682], ["C", 0.5, 0.3333, 0.3682], ["C", 0.6667, 0.6667, 0.3682], ["C", 0.8333, 0.0, 0.3682], ["C", 0.6667, 0.1667, 0.3682], ["C", 0.8333, 0.5, 0.3682], ["C", 0.0, 0.8333, 0.3682], ["C", 0.0, 0.3333, 0.3682], ["H", 0.1667, 0.6667, 0.3446], ["H", 0.3333, 0.0, 0.3446], ["H", 0.1667, 0.1667, 0.3446], ["H", 0.3333, 0.5, 0.3446], ["H", 0.5, 0.8333, 0.3446], ["H", 0.5, 0.3333, 0.3446], ["H", 0.6667, 0.6667, 0.3446], ["H", 0.8333, 0.0, 0.3446], ["H", 0.6667, 0.1667, 0.3446], ["H", 0.8333, 0.5, 0.3446], ["H", 0.0, 0.8333, 0.3446], ["H", 0.0, 0.3333, 0.3446], ["Si", 0.9969, 0.5008, 0.001], ["Si", 0.1648, 0.8402, 0.9987], ["Si", 0.9915, 0.9959, 0.9982], ["Si", 0.165, 0.3351, 0.9997], ["Si", 0.336, 0.6671, 0.0003], ["Si", 0.3397, 0.1781, 0.9986], ["Si", 0.504, 0.5043, 0.0019], ["Si", 0.6643, 0.8371, 0.0016], ["Si", 0.4916, 0.9911, 0.9992], ["Si", 0.6695, 0.3346, 0.0036], ["Si", 0.8394, 0.6723, 0.9983], ["Si", 0.831, 0.1707, 0.0015], ["C", 0.166, 0.6698, 0.012], ["C", 0.3331, 0.0063, 0.0124], ["C", 0.1652, 0.1664, 0.0111], ["C", 0.3323, 0.4979, 0.014], ["C", 0.4983, 0.8332, 0.0157], ["C", 0.5027, 0.3368, 0.0147], ["C", 0.6702, 0.6711, 0.0134], ["C", 0.8333, 0.0048, 0.0138], ["C", 0.6613, 0.162, 0.0143], ["C", 0.8341, 0.504, 0.0149], ["C", 0.0009, 0.8377, 0.0141], ["C", 0.0002, 0.3355, 0.0143], ["Si", 0.1663, 0.6676, 0.0549], ["Si", 0.3332, 0.0014, 0.0549], ["Si", 0.1663, 0.1659, 0.0546], ["Si", 0.3329, 0.4995, 0.0557], ["Si", 0.4997, 0.8335, 0.0562], ["Si", 0.5, 0.3334, 0.0562], ["Si", 0.6677, 0.6675, 0.0554], ["Si", 0.8336, 0.001, 0.0556], ["Si", 0.6652, 0.1647, 0.0559], ["Si", 0.834, 0.5016, 0.0561], ["Si", 0.0003, 0.8342, 0.0553], ["Si", 0.0004, 0.3338, 0.0559], ["C", 0.1667, 0.5, 0.0693], ["C", 0.3333, 0.8333, 0.0693], ["C", 0.1667, 1.0, 0.0693], ["C", 0.3333, 0.3333, 0.0693], ["C", 0.5, 0.6667, 0.0693], ["C", 0.5, 0.1667, 0.0693], ["C", 0.6667, 0.5, 0.0693], ["C", 0.8333, 0.8333, 0.0693], ["C", 0.6667, 1.0, 0.0693], ["C", 0.8333, 0.3333, 0.0693], ["C", 0.0, 0.6667, 0.0693], ["C", 0.0, 0.1667, 0.0693], ["Si", 0.1667, 0.5, 0.111], ["Si", 0.3333, 0.8333, 0.111], ["Si", 0.1667, 1.0, 0.111], ["Si", 0.3333, 0.3333, 0.111], ["Si", 0.5, 0.6667, 0.111], ["Si", 0.5, 0.1667, 0.111], ["Si", 0.6667, 0.5, 0.111], ["Si", 0.8333, 0.8333, 0.111], ["Si", 0.6667, 1.0, 0.111], ["Si", 0.8333, 0.3333, 0.111], ["Si", 0.0, 0.6667, 0.111], ["Si", 0.0, 0.1667, 0.111], ["C", 0.1667, 0.6667, 0.1249], ["C", 0.3333, 0.0, 0.1249], ["C", 0.1667, 0.1667, 0.1249], ["C", 0.3333, 0.5, 0.1249], ["C", 0.5, 0.8333, 0.1249], ["C", 0.5, 0.3333, 0.1249], ["C", 0.6667, 0.6667, 0.1249], ["C", 0.8333, 0.0, 0.1249], ["C", 0.6667, 0.1667, 0.1249], ["C", 0.8333, 0.5, 0.1249], ["C", 0.0, 0.8333, 0.1249], ["C", 0.0, 0.3333, 0.1249], ["Si", 0.1667, 0.6667, 0.1665], ["Si", 0.3333, 0.0, 0.1665], ["Si", 0.1667, 0.1667, 0.1665], ["Si", 0.3333, 0.5, 0.1665], ["Si", 0.5, 0.8333, 0.1665], ["Si", 0.5, 0.3333, 0.1665], ["Si", 0.6667, 0.6667, 0.1665], ["Si", 0.8333, 0.0, 0.1665], ["Si", 0.6667, 0.1667, 0.1665], ["Si", 0.8333, 0.5, 0.1665], ["Si", 0.0, 0.8333, 0.1665], ["Si", 0.0, 0.3333, 0.1665], ["C", 1.0, 0.5, 0.1803], ["C", 0.1667, 0.8333, 0.1803], ["C", 0.0, 0.0, 0.1803], ["C", 0.1667, 0.3333, 0.1803], ["C", 0.3333, 0.6667, 0.1803], ["C", 0.3333, 0.1667, 0.1803], ["C", 0.5, 0.5, 0.1803], ["C", 0.6667, 0.8333, 0.1803], ["C", 0.5, 1.0, 0.1803], ["C", 0.6667, 0.3333, 0.1803], ["C", 0.8333, 0.6667, 0.1803], ["C", 0.8333, 0.1667, 0.1803], ["Si", 1.0, 0.5, 0.222], ["Si", 0.1667, 0.8333, 0.222], ["Si", 0.0, 0.0, 0.222], ["Si", 0.1667, 0.3333, 0.222], ["Si", 0.3333, 0.6667, 0.222], ["Si", 0.3333, 0.1667, 0.222], ["Si", 0.5, 0.5, 0.222], ["Si", 0.6667, 0.8333, 0.222], ["Si", 0.5, 1.0, 0.222], ["Si", 0.6667, 0.3333, 0.222], ["Si", 0.8333, 0.6667, 0.222], ["Si", 0.8333, 0.1667, 0.222], ["C", 0.1667, 0.6667, 0.236], ["C", 0.3333, 0.0, 0.236], ["C", 0.1667, 0.1667, 0.236], ["C", 0.3333, 0.5, 0.236], ["C", 0.5, 0.8333, 0.236], ["C", 0.5, 0.3333, 0.236], ["C", 0.6667, 0.6667, 0.236], ["C", 0.8333, 0.0, 0.236], ["C", 0.6667, 0.1667, 0.236], ["C", 0.8333, 0.5, 0.236], ["C", 0.0, 0.8333, 0.236], ["C", 0.0, 0.3333, 0.236], ["H", 0.1667, 0.6667, 0.2595], ["H", 0.3333, 0.0, 0.2595], ["H", 0.1667, 0.1667, 0.2595], ["H", 0.3333, 0.5, 0.2595], ["H", 0.5, 0.8333, 0.2595], ["H", 0.5, 0.3333, 0.2595], ["H", 0.6667, 0.6667, 0.2595], ["H", 0.8333, 0.0, 0.2595], ["H", 0.6667, 0.1667, 0.2595], ["H", 0.8333, 0.5, 0.2595], ["H", 0.0, 0.8333, 0.2595], ["H", 0.0, 0.3333, 0.2595], ["P", 0.5728, 0.4355, 0.661], ["O", 0.0537, 0.5241, 0.7204], ["O", 0.5727, 0.9779, 0.8853], ["O", 0.3824, 0.8883, 0.687], ["P", 0.6331, 0.2275, 0.7204], ["O", 0.8593, 0.76, 0.8673], ["O", 0.9435, 0.4231, 0.867], ["O", 0.8284, 0.1975, 0.9645], ["O", 0.5705, 0.3901, 0.9219], ["O", 0.2527, 0.187, 0.8774], ["O", 0.6541, 0.1418, 0.7443], ["Be", 0.544, 0.0127, 0.6743], ["O", 0.637, 0.7987, 0.8714], ["O", 0.3429, 0.3915, 0.925], ["P", 0.9977, 0.8808, 0.8802], ["O", 0.7461, 0.388, 0.7237], ["Be", 0.5192, 0.0362, 0.7654], ["O", 0.1638, 0.3029, 0.6397], ["Be", 0.8243, 0.4798, 0.7507], ["O", 0.4595, 0.9493, 0.9641], ["O", 0.1702, 0.8176, 0.6408], ["O", 0.327, 0.2786, 0.7779], ["O", 0.7144, 0.5792, 0.7847], ["Be", 0.2743, 0.0692, 0.8556], ["O", 0.8326, 0.4169, 0.782], ["Be", 0.3141, 0.9006, 0.9453], ["O", 0.6325, 0.3528, 0.6415], ["O", 0.0189, 0.0268, 0.6387], ["O", 0.4046, 0.0483, 0.8655], ["O", 0.955, 0.9676, 0.9625], ["P", 0.3282, 0.8217, 0.718], ["O", 0.3269, 0.6746, 0.7188], ["Be", 0.4588, 0.3364, 0.7142], ["O", 0.9225, 0.6413, 0.7414], ["P", 0.3664, 0.4276, 0.7641], ["P", 0.8986, 0.3361, 0.7995], ["O", 0.4828, 0.2122, 0.7228], ["O", 0.1699, 0.7931, 0.7205], ["O", 0.815, 0.8314, 0.682], ["Be", 0.7076, 0.7203, 0.858], ["O", 0.0074, 0.8589, 0.9131], ["O", 0.8743, 0.6875, 0.6395], ["O", 0.0543, 0.1731, 0.736], ["Be", 0.0454, 0.3923, 0.8486], ["O", 0.5841, 0.9506, 0.7834], ["O", 0.5436, 0.7049, 0.6872], ["P", 0.4086, 0.2057, 0.7991], ["O", 0.8039, 0.3371, 0.9203], ["O", 0.5525, 0.3338, 0.8078], ["O", 0.9286, 0.2075, 0.6936], ["Be", 0.4879, 0.693, 0.7183], ["O", 0.6605, 0.8512, 0.9658], ["Be", 0.7919, 0.1483, 0.6743], ["O", 0.6619, 0.8159, 0.6392], ["O", 0.5152, 0.4957, 0.9656], ["P", 0.6575, 0.8787, 0.7687], ["O", 0.9069, 0.2278, 0.7799], ["P", 0.6222, 0.8724, 0.8982], ["P", 0.1852, 0.3714, 0.9298], ["Be", 0.9239, 0.1303, 0.7574], ["O", 0.5706, 0.7632, 0.7459], ["O", 0.9695, 0.6679, 0.6864], ["O", 0.9641, 0.4678, 0.9647], ["O", 0.0898, 0.2204, 0.9134], ["P", 0.8016, 0.3856, 0.852], ["O", 0.1674, 0.488, 0.9184], ["P", 0.4562, 0.37, 0.9428], ["O", 0.5262, 0.1434, 0.9153], ["O", 0.5112, 0.5028, 0.6386], ["O", 0.3264, 0.8947, 0.9121], ["O", 0.154, 0.3298, 0.9632], ["Be", 0.8036, 0.9323, 0.9464], ["O", 0.808, 0.505, 0.833], ["Be", 0.718, 0.4538, 0.8037], ["O", 0.6742, 0.9701, 0.6808], ["P", 0.0712, 0.2379, 0.7056], ["O", 0.2985, 0.137, 0.823], ["O", 0.2884, 0.155, 0.6398], ["O", 0.7853, 0.2634, 0.8261], ["O", 0.8687, 0.6888, 0.9635], ["O", 0.003, 0.5245, 0.6401], ["Be", 0.0152, 0.6659, 0.6518], ["O", 0.1901, 0.3933, 0.7035], ["Be", 0.6425, 0.2988, 0.9059], ["O", 0.4096, 0.9162, 0.7423], ["Be", 0.9953, 0.8262, 0.9469], ["O", 0.4796, 0.9882, 0.6411], ["O", 0.4457, 0.3394, 0.6803], ["O", 0.3717, 0.2244, 0.9616], ["Be", 0.4938, 0.7935, 0.9512], ["O", 0.244, 0.4563, 0.7583], ["P", 0.8237, 0.3348, 0.9522], ["O", 0.128, 0.9143, 0.8622], ["O", 0.9817, 0.0273, 0.8764], ["Be", 0.8308, 0.6929, 0.6735], ["Be", 0.1952, 0.5069, 0.7267], ["O", 0.0432, 0.431, 0.8147], ["O", 0.6158, 0.6111, 0.8334], ["P", 0.6224, 0.6279, 0.8007], ["P", 0.6771, 0.8296, 0.6734], ["O", 0.6906, 0.3325, 0.9676], ["O", 0.3347, 0.6974, 0.6403], ["O", 0.4278, 0.1005, 0.7805], ["O", 0.7654, 0.9585, 0.9154], ["O", 0.82, 0.1687, 0.6411], ["P", 0.0201, 0.6453, 0.717], ["O", 0.6486, 0.1741, 0.6886], ["O", 0.5035, 0.7676, 0.9184], ["O", 0.0951, 0.2873, 0.8594], ["O", 0.6729, 0.3192, 0.8718], ["O", 0.6893, 0.5471, 0.68], ["P", 0.1542, 0.1616, 0.6511], ["P", 0.1124, 0.1853, 0.8797], ["O", 0.4542, 0.4493, 0.7358], ["O", 0.6807, 0.7921, 0.7951], ["O", 0.1366, 0.1537, 0.6848], ["O", 0.1647, 0.8586, 0.9623], ["P", 0.4497, 0.0166, 0.8944], ["Be", 0.3262, 0.8299, 0.6519], ["O", 0.462, 0.5453, 0.7883], ["O", 0.8078, 0.9737, 0.7565], ["O", 0.3586, 0.6686, 0.9658]]}, "structure_after_r2scan": {"lattice_angstrom": [[9.228, 5.328, 0.0], [-9.228, 5.328, 0.0], [0.0, 0.0, 45.357]], "sites_fractional": [["Si", 0.0012, 0.5004, 0.605], ["Si", 0.168, 0.8288, 0.6045], ["Si", 0.9988, 0.9992, 0.6014], ["Si", 0.1652, 0.3306, 0.6029], ["Si", 0.3322, 0.669, 0.6053], ["Si", 0.3273, 0.1618, 0.6021], ["Si", 0.5013, 0.4991, 0.603], ["Si", 0.6655, 0.8292, 0.6036], ["Si", 0.5008, 0.9986, 0.6054], ["Si", 0.6625, 0.335, 0.6046], ["Si", 0.8404, 0.668, 0.6046], ["Si", 0.8301, 0.1664, 0.6063], ["C", 0.1663, 0.6649, 0.5892], ["C", 0.3335, 0.9981, 0.591], ["C", 0.165, 0.1657, 0.5882], ["C", 0.3333, 0.5, 0.5918], ["C", 0.5018, 0.8336, 0.5904], ["C", 0.4952, 0.3298, 0.5899], ["C", 0.6696, 0.665, 0.5904], ["C", 0.8312, 0.999, 0.5909], ["C", 0.6646, 0.1682, 0.5918], ["C", 0.8314, 0.4978, 0.5906], ["C", 0.0033, 0.8346, 0.5902], ["C", 0.9991, 0.3315, 0.5915], ["Si", 0.1666, 0.6664, 0.5487], ["Si", 0.3333, 0.9991, 0.5489], ["Si", 0.1664, 0.1666, 0.5475], ["Si", 0.333, 0.5004, 0.5491], ["Si", 0.5002, 0.8336, 0.549], ["Si", 0.4992, 0.3324, 0.5484], ["Si", 0.6676, 0.6663, 0.5487], ["Si", 0.8325, 0.9999, 0.5489], ["Si", 0.6662, 0.167, 0.5494], ["Si", 0.8329, 0.4994, 0.5491], ["Si", 0.0008, 0.833, 0.5485], ["Si", 0.9996, 0.3332, 0.5493], ["C", 0.1667, 0.5, 0.5349], ["C", 0.3333, 0.8333, 0.5349], ["C", 0.1667, 1.0, 0.5349], ["C", 0.3333, 0.3333, 0.5349], ["C", 0.5, 0.6667, 0.5349], ["C", 0.5, 0.1667, 0.5349], ["C", 0.6667, 0.5, 0.5349], ["C", 0.8333, 0.8333, 0.5349], ["C", 0.6667, 1.0, 0.5349], ["C", 0.8333, 0.3333, 0.5349], ["C", 0.0, 0.6667, 0.5349], ["C", 0.0, 0.1667, 0.5349], ["Si", 0.1667, 0.5, 0.4932], ["Si", 0.3333, 0.8333, 0.4932], ["Si", 0.1667, 1.0, 0.4932], ["Si", 0.3333, 0.3333, 0.4932], ["Si", 0.5, 0.6667, 0.4932], ["Si", 0.5, 0.1667, 0.4932], ["Si", 0.6667, 0.5, 0.4932], ["Si", 0.8333, 0.8333, 0.4932], ["Si", 0.6667, 1.0, 0.4932], ["Si", 0.8333, 0.3333, 0.4932], ["Si", 0.0, 0.6667, 0.4932], ["Si", 0.0, 0.1667, 0.4932], ["C", 0.1667, 0.6667, 0.4793], ["C", 0.3333, 0.0, 0.4793], ["C", 0.1667, 0.1667, 0.4793], ["C", 0.3333, 0.5, 0.4793], ["C", 0.5, 0.8333, 0.4793], ["C", 0.5, 0.3333, 0.4793], ["C", 0.6667, 0.6667, 0.4793], ["C", 0.8333, 0.0, 0.4793], ["C", 0.6667, 0.1667, 0.4793], ["C", 0.8333, 0.5, 0.4793], ["C", 0.0, 0.8333, 0.4793], ["C", 0.0, 0.3333, 0.4793], ["Si", 0.1667, 0.6667, 0.4376], ["Si", 0.3333, 0.0, 0.4376], ["Si", 0.1667, 0.1667, 0.4376], ["Si", 0.3333, 0.5, 0.4376], ["Si", 0.5, 0.8333, 0.4376], ["Si", 0.5, 0.3333, 0.4376], ["Si", 0.6667, 0.6667, 0.4376], ["Si", 0.8333, 0.0, 0.4376], ["Si", 0.6667, 0.1667, 0.4376], ["Si", 0.8333, 0.5, 0.4376], ["Si", 0.0, 0.8333, 0.4376], ["Si", 0.0, 0.3333, 0.4376], ["C", 1.0, 0.5, 0.4239], ["C", 0.1667, 0.8333, 0.4239], ["C", 0.0, 0.0, 0.4239], ["C", 0.1667, 0.3333, 0.4239], ["C", 0.3333, 0.6667, 0.4239], ["C", 0.3333, 0.1667, 0.4239], ["C", 0.5, 0.5, 0.4239], ["C", 0.6667, 0.8333, 0.4239], ["C", 0.5, 1.0, 0.4239], ["C", 0.6667, 0.3333, 0.4239], ["C", 0.8333, 0.6667, 0.4239], ["C", 0.8333, 0.1667, 0.4239], ["Si", 1.0, 0.5, 0.3821], ["Si", 0.1667, 0.8333, 0.3821], ["Si", 0.0, 0.0, 0.3821], ["Si", 0.1667, 0.3333, 0.3821], ["Si", 0.3333, 0.6667, 0.3821], ["Si", 0.3333, 0.1667, 0.3821], ["Si", 0.5, 0.5, 0.3821], ["Si", 0.6667, 0.8333, 0.3821], ["Si", 0.5, 1.0, 0.3821], ["Si", 0.6667, 0.3333, 0.3821], ["Si", 0.8333, 0.6667, 0.3821], ["Si", 0.8333, 0.1667, 0.3821], ["C", 0.1667, 0.6667, 0.3682], ["C", 0.3333, 0.0, 0.3682], ["C", 0.1667, 0.1667, 0.3682], ["C", 0.3333, 0.5, 0.3682], ["C", 0.5, 0.8333, 0.3682], ["C", 0.5, 0.3333, 0.3682], ["C", 0.6667, 0.6667, 0.3682], ["C", 0.8333, 0.0, 0.3682], ["C", 0.6667, 0.1667, 0.3682], ["C", 0.8333, 0.5, 0.3682], ["C", 0.0, 0.8333, 0.3682], ["C", 0.0, 0.3333, 0.3682], ["H", 0.1667, 0.6667, 0.3446], ["H", 0.3333, 0.0, 0.3446], ["H", 0.1667, 0.1667, 0.3446], ["H", 0.3333, 0.5, 0.3446], ["H", 0.5, 0.8333, 0.3446], ["H", 0.5, 0.3333, 0.3446], ["H", 0.6667, 0.6667, 0.3446], ["H", 0.8333, 0.0, 0.3446], ["H", 0.6667, 0.1667, 0.3446], ["H", 0.8333, 0.5, 0.3446], ["H", 0.0, 0.8333, 0.3446], ["H", 0.0, 0.3333, 0.3446], ["Si", 0.9971, 0.4989, 0.0008], ["Si", 0.166, 0.8382, 0.999], ["Si", 0.9922, 0.9945, 0.9981], ["Si", 0.1648, 0.3324, 0.9996], ["Si", 0.3373, 0.6665, 0.9996], ["Si", 0.3392, 0.175, 0.9989], ["Si", 0.5045, 0.5014, 0.0014], ["Si", 0.6641, 0.8341, 0.0014], ["Si", 0.4925, 0.9933, 0.9997], ["Si", 0.6697, 0.3333, 0.0036], ["Si", 0.8406, 0.6705, 0.9984], ["Si", 0.8306, 0.1689, 0.0013], ["C", 0.167, 0.6679, 0.0118], ["C", 0.3322, 0.005, 0.0132], ["C", 0.1652, 0.1649, 0.0113], ["C", 0.3331, 0.4968, 0.0134], ["C", 0.499, 0.8325, 0.0152], ["C", 0.5027, 0.3349, 0.0147], ["C", 0.6702, 0.6686, 0.0133], ["C", 0.8324, 0.0027, 0.0135], ["C", 0.6623, 0.1621, 0.0146], ["C", 0.8347, 0.5026, 0.0149], ["C", 0.0014, 0.8362, 0.0141], ["C", 0.0008, 0.3339, 0.0141], ["Si", 0.1664, 0.6669, 0.0547], ["Si", 0.3328, 0.0013, 0.0551], ["Si", 0.1662, 0.1653, 0.0546], ["Si", 0.3331, 0.4993, 0.0553], ["Si", 0.4998, 0.8333, 0.0559], ["Si", 0.5001, 0.3331, 0.0561], ["Si", 0.6676, 0.6669, 0.0552], ["Si", 0.8333, 0.0007, 0.0554], ["Si", 0.6653, 0.1646, 0.0559], ["Si", 0.834, 0.5014, 0.0559], ["Si", 0.0004, 0.834, 0.0552], ["Si", 0.0004, 0.3334, 0.0557], ["C", 0.1667, 0.5, 0.0693], ["C", 0.3333, 0.8333, 0.0693], ["C", 0.1667, 1.0, 0.0693], ["C", 0.3333, 0.3333, 0.0693], ["C", 0.5, 0.6667, 0.0693], ["C", 0.5, 0.1667, 0.0693], ["C", 0.6667, 0.5, 0.0693], ["C", 0.8333, 0.8333, 0.0693], ["C", 0.6667, 1.0, 0.0693], ["C", 0.8333, 0.3333, 0.0693], ["C", 0.0, 0.6667, 0.0693], ["C", 0.0, 0.1667, 0.0693], ["Si", 0.1667, 0.5, 0.111], ["Si", 0.3333, 0.8333, 0.111], ["Si", 0.1667, 1.0, 0.111], ["Si", 0.3333, 0.3333, 0.111], ["Si", 0.5, 0.6667, 0.111], ["Si", 0.5, 0.1667, 0.111], ["Si", 0.6667, 0.5, 0.111], ["Si", 0.8333, 0.8333, 0.111], ["Si", 0.6667, 1.0, 0.111], ["Si", 0.8333, 0.3333, 0.111], ["Si", 0.0, 0.6667, 0.111], ["Si", 0.0, 0.1667, 0.111], ["C", 0.1667, 0.6667, 0.1249], ["C", 0.3333, 0.0, 0.1249], ["C", 0.1667, 0.1667, 0.1249], ["C", 0.3333, 0.5, 0.1249], ["C", 0.5, 0.8333, 0.1249], ["C", 0.5, 0.3333, 0.1249], ["C", 0.6667, 0.6667, 0.1249], ["C", 0.8333, 0.0, 0.1249], ["C", 0.6667, 0.1667, 0.1249], ["C", 0.8333, 0.5, 0.1249], ["C", 0.0, 0.8333, 0.1249], ["C", 0.0, 0.3333, 0.1249], ["Si", 0.1667, 0.6667, 0.1665], ["Si", 0.3333, 0.0, 0.1665], ["Si", 0.1667, 0.1667, 0.1665], ["Si", 0.3333, 0.5, 0.1665], ["Si", 0.5, 0.8333, 0.1665], ["Si", 0.5, 0.3333, 0.1665], ["Si", 0.6667, 0.6667, 0.1665], ["Si", 0.8333, 0.0, 0.1665], ["Si", 0.6667, 0.1667, 0.1665], ["Si", 0.8333, 0.5, 0.1665], ["Si", 0.0, 0.8333, 0.1665], ["Si", 0.0, 0.3333, 0.1665], ["C", 1.0, 0.5, 0.1803], ["C", 0.1667, 0.8333, 0.1803], ["C", 0.0, 0.0, 0.1803], ["C", 0.1667, 0.3333, 0.1803], ["C", 0.3333, 0.6667, 0.1803], ["C", 0.3333, 0.1667, 0.1803], ["C", 0.5, 0.5, 0.1803], ["C", 0.6667, 0.8333, 0.1803], ["C", 0.5, 1.0, 0.1803], ["C", 0.6667, 0.3333, 0.1803], ["C", 0.8333, 0.6667, 0.1803], ["C", 0.8333, 0.1667, 0.1803], ["Si", 1.0, 0.5, 0.222], ["Si", 0.1667, 0.8333, 0.222], ["Si", 0.0, 0.0, 0.222], ["Si", 0.1667, 0.3333, 0.222], ["Si", 0.3333, 0.6667, 0.222], ["Si", 0.3333, 0.1667, 0.222], ["Si", 0.5, 0.5, 0.222], ["Si", 0.6667, 0.8333, 0.222], ["Si", 0.5, 1.0, 0.222], ["Si", 0.6667, 0.3333, 0.222], ["Si", 0.8333, 0.6667, 0.222], ["Si", 0.8333, 0.1667, 0.222], ["C", 0.1667, 0.6667, 0.236], ["C", 0.3333, 0.0, 0.236], ["C", 0.1667, 0.1667, 0.236], ["C", 0.3333, 0.5, 0.236], ["C", 0.5, 0.8333, 0.236], ["C", 0.5, 0.3333, 0.236], ["C", 0.6667, 0.6667, 0.236], ["C", 0.8333, 0.0, 0.236], ["C", 0.6667, 0.1667, 0.236], ["C", 0.8333, 0.5, 0.236], ["C", 0.0, 0.8333, 0.236], ["C", 0.0, 0.3333, 0.236], ["H", 0.1667, 0.6667, 0.2595], ["H", 0.3333, 0.0, 0.2595], ["H", 0.1667, 0.1667, 0.2595], ["H", 0.3333, 0.5, 0.2595], ["H", 0.5, 0.8333, 0.2595], ["H", 0.5, 0.3333, 0.2595], ["H", 0.6667, 0.6667, 0.2595], ["H", 0.8333, 0.0, 0.2595], ["H", 0.6667, 0.1667, 0.2595], ["H", 0.8333, 0.5, 0.2595], ["H", 0.0, 0.8333, 0.2595], ["H", 0.0, 0.3333, 0.2595], ["P", 0.5762, 0.4252, 0.6612], ["O", 0.0591, 0.5085, 0.7204], ["O", 0.5786, 0.9604, 0.8868], ["O", 0.3879, 0.8722, 0.6873], ["P", 0.6375, 0.2116, 0.7211], ["O", 0.8631, 0.7407, 0.8684], ["O", 0.9444, 0.393, 0.8671], ["O", 0.8272, 0.1953, 0.9644], ["O", 0.5662, 0.3764, 0.921], ["O", 0.2595, 0.1642, 0.8788], ["O", 0.6593, 0.1237, 0.7444], ["Be", 0.5475, 0.0015, 0.6743], ["O", 0.6466, 0.789, 0.8689], ["O", 0.3436, 0.387, 0.925], ["P", 0.0033, 0.8631, 0.8803], ["O", 0.7511, 0.3716, 0.7245], ["Be", 0.5266, 0.015, 0.7657], ["O", 0.1651, 0.2972, 0.64], ["Be", 0.8333, 0.4632, 0.7511], ["O", 0.4611, 0.9636, 0.9652], ["O", 0.1729, 0.8124, 0.6409], ["O", 0.3343, 0.2558, 0.7775], ["O", 0.7209, 0.5586, 0.7853], ["Be", 0.2798, 0.0473, 0.856], ["O", 0.8422, 0.3979, 0.7819], ["Be", 0.3208, 0.8957, 0.9462], ["O", 0.6348, 0.3443, 0.6411], ["O", 0.0202, 0.0227, 0.6385], ["O", 0.4074, 0.0227, 0.8657], ["O", 0.9566, 0.9666, 0.9627], ["P", 0.3349, 0.8043, 0.7181], ["O", 0.3328, 0.6569, 0.7193], ["Be", 0.4641, 0.3199, 0.7146], ["O", 0.9292, 0.6251, 0.7417], ["P", 0.3714, 0.406, 0.7647], ["P", 0.9031, 0.3124, 0.7995], ["O", 0.4876, 0.1966, 0.7238], ["O", 0.1769, 0.7763, 0.7206], ["O", 0.8197, 0.8216, 0.6819], ["Be", 0.7137, 0.7024, 0.858], ["O", 0.0174, 0.8464, 0.9131], ["O", 0.8784, 0.6817, 0.6397], ["O", 0.0539, 0.1523, 0.7355], ["Be", 0.0518, 0.3699, 0.8489], ["O", 0.5914, 0.9291, 0.7833], ["O", 0.5491, 0.6942, 0.6874], ["P", 0.4152, 0.1835, 0.7993], ["O", 0.8037, 0.3342, 0.9202], ["O", 0.5605, 0.3116, 0.8072], ["O", 0.9356, 0.1963, 0.6926], ["Be", 0.4939, 0.6733, 0.7189], ["O", 0.6601, 0.8365, 0.9651], ["Be", 0.7961, 0.1393, 0.6743], ["O", 0.6647, 0.8071, 0.6393], ["O", 0.5181, 0.4907, 0.965], ["P", 0.6639, 0.8544, 0.7695], ["O", 0.9094, 0.2042, 0.7797], ["P", 0.6291, 0.8522, 0.8971], ["P", 0.1822, 0.3565, 0.9294], ["Be", 0.9278, 0.1054, 0.758], ["O", 0.5773, 0.7392, 0.7466], ["O", 0.9752, 0.6559, 0.6869], ["O", 0.9638, 0.4656, 0.9645], ["O", 0.0957, 0.2024, 0.9138], ["P", 0.805, 0.361, 0.8517], ["O", 0.157, 0.4671, 0.9173], ["P", 0.4562, 0.3624, 0.9425], ["O", 0.5285, 0.1295, 0.9148], ["O", 0.5127, 0.4927, 0.6393], ["O", 0.3336, 0.8766, 0.9132], ["O", 0.1522, 0.3204, 0.963], ["Be", 0.8075, 0.9191, 0.9463], ["O", 0.8162, 0.4834, 0.8331], ["Be", 0.7261, 0.4324, 0.8038], ["O", 0.6795, 0.9601, 0.6808], ["P", 0.0747, 0.2231, 0.7058], ["O", 0.3062, 0.1197, 0.8236], ["O", 0.2908, 0.1502, 0.6394], ["O", 0.7868, 0.2398, 0.8255], ["O", 0.8713, 0.685, 0.9635], ["O", 0.0055, 0.5181, 0.6399], ["Be", 0.0198, 0.6594, 0.6519], ["O", 0.1953, 0.3776, 0.7043], ["Be", 0.6426, 0.2854, 0.9051], ["O", 0.4174, 0.8989, 0.7423], ["Be", 0.0044, 0.8117, 0.9466], ["O", 0.4809, 0.9814, 0.6413], ["O", 0.4528, 0.3259, 0.6808], ["O", 0.3703, 0.2194, 0.9617], ["Be", 0.5025, 0.7519, 0.949], ["O", 0.249, 0.4349, 0.7592], ["P", 0.8232, 0.3328, 0.9522], ["O", 0.1308, 0.8933, 0.8616], ["O", 0.989, 0.0102, 0.8761], ["Be", 0.8349, 0.6827, 0.6737], ["Be", 0.2003, 0.4904, 0.7274], ["O", 0.0471, 0.4038, 0.815], ["O", 0.622, 0.5866, 0.8345], ["P", 0.6271, 0.6035, 0.8018], ["P", 0.6815, 0.8196, 0.6735], ["O", 0.6907, 0.3315, 0.9675], ["O", 0.3354, 0.6902, 0.6401], ["O", 0.432, 0.075, 0.7814], ["O", 0.771, 0.9353, 0.9146], ["O", 0.8177, 0.1613, 0.641], ["P", 0.0259, 0.6303, 0.7171], ["O", 0.652, 0.1616, 0.689], ["O", 0.5108, 0.7367, 0.9162], ["O", 0.108, 0.2705, 0.8599], ["O", 0.6741, 0.2962, 0.871], ["O", 0.6941, 0.5365, 0.6799], ["P", 0.1568, 0.1557, 0.6509], ["P", 0.1212, 0.1669, 0.8803], ["O", 0.4595, 0.4323, 0.7362], ["O", 0.6819, 0.7672, 0.7964], ["O", 0.1429, 0.143, 0.6846], ["O", 0.1669, 0.8522, 0.9624], ["P", 0.4542, 0.9981, 0.8951], ["Be", 0.3287, 0.8226, 0.652], ["O", 0.4668, 0.5199, 0.7895], ["O", 0.8159, 0.9473, 0.758], ["O", 0.3592, 0.6665, 0.9649]]}, "definitions": "The barrier for holes is the channel's valence edge less the insulator's, and that for electrons is the insulator's conduction edge less the channel's. By our own rule, the glass's valence edge passes over one filled level for every 20 anions, which in oxides usually puts it 0.2 to 0.7 eV under the highest, and with nitrogen can put it further. Its conduction edge passes over up to as many empty levels that are spread over fewer than ten atoms.", "run_times": ["r²SCAN and HSE06 on the channel's crystal (8 atoms): 8 s on 16 vCPUs (Intel Xeon).", "melt, quench and vibrations of the glass with PET-MAD, 6 runs (121 atoms): 2,097 to 3,179 s each on 4 vCPUs (AMD EPYC).", "r²SCAN relaxation of the glass in the DFT code, 6 runs (121 atoms): 246 to 462 s each on 16 vCPUs (Intel Xeon).", "levels of the glass in the DFT code, once with HSE06 and twice with dielectric-dependent PBE0, 6 runs (121 atoms): 298 to 713 s each on 16 vCPUs (Intel Xeon).", "melt and quench of the insulator on the channel with PET-MAD, 10 runs (290 atoms): 1,028 to 1,959 s each on 16 vCPUs (AMD EPYC, Intel Xeon).", "r²SCAN relaxation of the stack in the DFT code, 10 runs (386 atoms): 204 to 654 s each on 16 vCPUs (Intel Xeon)."]}